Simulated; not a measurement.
{"formula": "MgAl2O4", "space_group": "Fd-3m", "property": "the electronic and static permittivities, Born charges and optical vibrations at Γ", "method": {"name": "the dielectric response, starting from the crystal as relaxed in PBE+D3", "program": "our DFT code", "run_in": "PBE+D3", "as_run": ["Our DFT code calculated the response to a field and the vibrations at Γ by perturbation theory in PBE+D3, for the relaxed crystal."], "by_quantity": ["birefringence: PBE+D3, of the electrons alone, at long wavelengths; in size", "refractive index: PBE+D3, of the electrons alone, at long wavelengths"], "in_general": "Perturbation theory gives the electronic permittivity and, except in most magnets, the Born charges. Where it can't take the ground state's functional, another stands in. Harmonic vibrations give the ions' part. Against measurements, r²SCAN's electronic permittivity was typically 5% off (HSE06's 2%), at worst 31% high or 66% low, and the top frequency 3%. Across 120 crystals, r²SCAN's static permittivity was typically 4% off below 20, and 21% above. Our DFT code gives the electrons' response and force constants. A repeat uses VASP. Our own scripts take slopes where runs give only forces or Berry phases, impose symmetry and sum rules, find the modes, and apply Gonze and Lee's formulas."}, "notes": ["Our DFT code calculated the response to a field and the vibrations at Γ by perturbation theory in PBE+D3, for the relaxed crystal."], "structure": {"origin_choice": 2, "cell": {"a": 8.112}, "sites": [["Mg", "8a", 0.125, 0.125, 0.125], ["Al", "16d", 0.5, 0.5, 0.5], ["O", "32e", 0.2633, 0.2633, 0.2633]], "relaxed_in": "PBE+D3", "starting_structure": "a measured one from the Crystallography Open Database"}, "values": {"electronic_permittivity": 3.08, "static_permittivity": 8.3, "refractive_index": 1.755, "birefringence": 0, "lowest_optical_vibration_at_Γ_in_cm⁻¹": 254, "highest_vibration_at_Γ_without_the_longitudinal_shift_in_cm⁻¹": 750, "highest_vibration_at_Γ_with_the_longitudinal_shift_in_cm⁻¹": 831}, "notes_on_the_results": {"notes": ["Electronic permittivity ε∞, with the ions held: 3.08. Well below the gap and above the vibrations, the mean gives a refractive index of 1.755.", "Born charges in e, as means over directions: Mg +2.04, Al +2.79 (principal values +2.50, +2.50 and +3.37), O −1.91.", "Static permittivity, with the ions free and the cell held: 8.31. Of the 5.23 that the ions add to the mean, 4.32 comes from the vibration at 466 cm⁻¹ (kinetic energy 52% Al and 43% O) and 0.59 from that at 663 cm⁻¹ (61% O and 36% Al). The lowest vibration that adds 0.1 or more is at 297 cm⁻¹ (50% Mg, 27% Al and 23% O), and adds 0.30. The polar vibrations' mean frequency, weighted by what each adds and taken over inverse squares, is 460 cm⁻¹.", "Optical vibrations at Γ, without the longitudinal shift, in cm⁻¹: 254 (×3), 297* (×3), 307 (×3), 335 (×3), 383 (×2), 395 (×2), 448 (×3), 466* (×3), 547 (×3), 571* (×3), 585 (×2), 647, 655 (×3), 663* (×3), 735, 750. Those marked * are infrared-active. The lowest one's kinetic energy is 79% Al and 21% O, and the highest one's 100% O. With the field that a long polar wave brings, the highest frequency in any direction is 831 cm⁻¹, and that vibration's kinetic energy is 56% O and 36% Al."]}, "run_times": {"this_calculation": ["Our DFT code, PBE+D3 DFPT Γ-point phonons, permittivity and Born charges with their ground state (14 atoms, 4×4×4 k-mesh, 4×4×4 k-mesh for the field's response in a reduced basis): 1.9 min on 4 vCPUs (Intel Xeon)."]}}